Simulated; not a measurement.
{"formula": "PdAlTe2", "space_group": "R3m", "property": "Bader charges", "method": {"name": "r²SCAN+rVV10, with Bader's analysis of the density", "program": "our DFT code", "known_error": "In our tests on over 100 crystals, our DFT code's and VASP's mean charges of an element differed by 0.01 e in the median, and by about 0.3 e at most, in perchlorates, where our DFT code's match a calculation with all the electrons."}, "notes": ["Sites are numbered by element in the order of the structure's list, and are given only where an element's atoms differ by 0.05 e or more.", "A Bader charge is not an oxidation state: in a salt it's usually smaller, and in an alloy it also counts how the atoms share the space.", "Our own script averages the atoms' charges, and gives any maximum of the density on a bond between two like atoms of a non-metal or metalloid to those atoms.", "Electrons between the atoms, as in an electride, count as an atom's unless the density has a maximum there.", "The values leave out spin–orbit coupling."], "structure": {"cell": {"a": 4.024, "c": 21.742}, "sites": [["Pd", "3a", 0, 0, 0], ["Al", "3a", 0, 0, 0.3848], ["Te", "3a", 0, 0, 0.1226], ["Te", "3a", 0, 0, 0.6052]], "relaxed_in": "r²SCAN+rVV10", "starting_structure": "a calculated one from the Alexandria database"}, "values": {"mean_charges_e": {"Pd": -1.07, "Al": 1.93, "Te": -0.43}, "charges_of_unlike_sites_e": {"Te1": -0.82, "Te2": -0.04}, "mean_basin_volumes_Å3": {"Pd": 21.9, "Al": 7.6, "Te": 36.1}}, "ground_state": {"method": "r²SCAN+rVV10", "program": "our DFT code", "energy_above_hull_meV_per_atom": 83, "magnetic_order": "none"}, "notes_on_the_results": {"notes": ["The remaining notes are on the crystal's structure and ground state.", "The crystal's relaxation began in space group Cm with 4 atoms in the primitive cell, and ended within 0.03 Å of the higher symmetry of space group R3m."]}, "run_times": {"this_property": ["Our DFT code, r²SCAN+rVV10 single point with Bader charges (4 atoms, 2,312 k-points): 20 s on 16 vCPUs (AMD EPYC)."]}}